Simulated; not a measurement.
{"film": "ZrSi2", "face": "ZrSi₂(021)", "precursor": "ZrI4", "co_reactants": ["SiH4"], "about": "A calculated cycle of thermal atomic layer deposition (ALD), in growth on one face of the film itself, so it says nothing of nucleation on another material. Its values are calculated, and use a measurement only where they say so. The precursor and the process may never have been tried, and volatility wasn't calculated. * marks an adsorbed species, (g) a gas and (s) a solid. Formulas show which atoms are joined, and no multiple bonds.", "caveat": "In rev-vdW-DF2's tests of this slab with Cl, CO and an adatom, a finer k-mesh than the energies' moved an energy of adsorption by up to 0.02 eV (1.3%), a wider cell (where the site was the same) by 0.03 eV (2.3%), and more held layers by 0.10 eV (7.1%), where the percentages are of those energies' mean size. By rev-vdW-DF2's static energies this ending would take up more Si even at the film's Si-poor limit, so a lone fragment here binds to a face that would probably be partly covered.", "series": ["Thermal ALD on ZrSi₂(021) with SiH4, in which the metal's precursor changes", "Thermal ALD on ZrSi₂(021) from ZrI4, in which the co-reactant changes", "Thermal ALD from ZrI4 and SiH4, in which the film or its face changes"], "conditions": "ZrI4 at 10 Pa for 2 s, then SiH4 at 100 Pa for 10 s, each followed by 5 s in vacuum.", "method": {"slab": "The slab was cut from the crystal at rev-vdW-DF2's lattice (a = 3.698, b = 14.789, c = 3.674 Å), and is 8.9 Å thick, with its lowest 56% of atoms held and Si outermost. In rev-vdW-DF2 it had the lowest surface energy, by only 2.8%, of 36 endings of 9 low-index faces that aren't polar, each in its smallest cell, at chemical potentials midway between those of the film's equilibria with its two neighbouring solids.", "dft": "Plane-wave PAW DFT in our DFT code. Each adsorbed fragment and each step was calculated alone on a slab about 11 to 14 Å wide. Learned potentials proposed poses and paths, and rev-vdW-DF2 gave the structures and the adsorbates' harmonic vibrations. r²SCAN+rVV10, optB88-vdW and RPBE are single points on those. optB88-vdW is close kin to rev-vdW-DF2, so their agreement shows little. RPBE has no dispersion, and can leave a molecule unbound on those structures, which acts as a false barrier to its landing, so its kinetics means little for bulky precursors.", "network": "The steps were listed by rule: the loss of each ligand, the scissions of small fragments, chosen transfers of H and of ligands, and the ways to volatile products. A step outside that list may be faster. A metal complex or silane that any of our cycles doses is taken only in the pose in which it lands, even where a step makes it on the face. Some have a form that is lower by 0.2 to about 2 eV, so such a step can be far too slow.", "rates": "Harmonic transition-state theory, on the adsorbates' own modes less a saddle's lowest, with those under 50 cm⁻¹ raised to that, and ideal gases with their full entropy. There's no tunnelling, and equivalent paths count once. Diffusion and a molecule's landing in its adsorbed state are assumed to have no barrier. An atom joins or leaves a solid, with no barrier, as a bare adatom. On a flat face a lone one usually lies well above the solid, so the last ligand may leave more easily at a real step or island. A metal atom can also do so with one of the face's O, as at a kink, and in a further run with one halogen. Either can give etching, which may or may not be real. Where DFT's layers of a compound film's own elements, or of Al or Zn, gather into islands, atoms also pass straight between those and the solids, which can speed etching as well as growth, though a step's values are a lone adatom's. Other atoms first have to leave theirs.", "simulation": "Our own mean-field rate equations, with 15 sites a nm² and nothing fitted to measurements, ran from the clean face for up to 100 cycles. Residues can go on building up for thousands, so even a growth that isn't marked as still changing may later fall, or stop. By-products never return, one with a metal, Si or B but no C or H leaves no faster than its vapour pressure in that functional allows (where it isn't also a reactant, and the calculated solids and 100 Pa of O2 can make it up; RPBE's is often many powers of ten above the others', and can give false etching), and the face keeps its structure. In a cycle, residues stay on top and block the face, and a solid that their chemical potentials favour is only noted. The precursor was also run by itself, on the steps that all its cycles on this face share, and once more with its metal's carbides, nitrides, oxides and phosphides free to grow and one atomic layer of the film within reach. Any carbon of its own can also become graphite, with no barrier, in a third such run, and in no other. In those three its own O, and its N except on a nitride, are crowded as its other fragments are. No other solid has a surface of its own, so the model can miss the growth of an oxide that ends a real window. The cycles ended sooner only where they repeated exactly, or were very slow to integrate. Any others are marked as still changing if their deposit varied by over 5% plus 0.005 atoms a nm² in the last 30, unless they swing. A swing's mean can depend on the time steps. The metal and each calculated compound of the film's two elements can grow, with no barrier to nucleation or to mixing, though a bare metal atom reaches a compound only through its pure solid, and one atomic layer of the earlier film can react in each cycle, or in the whole of a reactant's run by itself. Many windows rest on that depth. Si or B that nothing takes up stays adsorbed, so its dose limits itself by assumption. Bare foreign adatoms that are under 1e-20 a site name no solid, unless the face also holds islands of them, or bare carbon chains.", "crowding": "A fragment's binding weakens as in DFT's layers of it, or of one with the same two or more atoms other than H, and steeply beyond the densest, which a small cell can make too sharp for a large ligand. Any other, and NH3, is raised by the layer's spreading pressure times its van der Waals footprint, and if it's volatile by at most its binding. Any attraction in DFT's layers is left out, unless single atoms gather into islands. A gas with a calculated vapour pressure counts as volatile above 1e-4 Pa, a sharp switch that can itself start or stop the growth. Only this cycle's own layers lend their curves, so another cycle on this face may crowd the same fragment differently. A molecule that may lie on top of the layer takes almost no room, so one that evaporates slowly can pile up past a layer. A metal complex's saddle is raised as its reactants are, and any other by the mean of its two sides. There are no hydrogen bonds between unlike species, so NH3 and H2O are hindered too much. In 5678 of our rev-vdW-DF2 calculations of a fragment or a saddle in a layer of another, made after this rule was chosen, the mean rise was 0.52 eV, and 0.80 eV by this rule, whose mean error was 0.50 eV (77% of the rises' mean size). 40% of those layers were of O, CO, Cl or F, and 75% on pure metals. A full layer can jam, since a step's products need their whole size in it, which can give a false lack of growth. Growth can be very sensitive to those sizes: making one residue 7% smaller cut one cycle's a hundredfold, and giving fragments that differ only in H their own sizes, in place of one, moved some onsets by over 200 K, in several functionals alike. The model also assumes that H crowds only H, that bare metal atoms crowd only each other, that a co-reactant's own O, N, halogen, Si, B, Al or Zn species crowd only each other (but for O beside a halide or oxide precursor), and that all the rest crowd each other. In DFT's layers those groups do crowd each other. The assumption stands in for a real layer's defects and for reactions on top of it, so the groups' amounts can add up to more than a real face holds. One further run has a single group."}, "checks_against_measurements": ["This model missed our pass mark against published processes (70% of each outcome right, and temperatures within 50 K, better than guessing their median and 75% in order). So did an earlier version, whose cases guided its changes. It ran at its own doses, on flat faces, and is fitted to no case, but wasn't built blind to any. Growth counted, self-limited or not, at any temperature that the paper tried, unless one foreign solid stayed favoured. The figures are rev-vdW-DF2's. Its new cases are too few for a pass. Of 6 processes that grew the metal, it grew it in 3, but all of those are just old cases with one more dose. In 6 that grew an oxide or a nitride, it grew no metal, but nothing else either. For 7 precursors, its temperatures of decomposition were a mean 219 K from the published ones (42% of the absolute temperature; +162 K with its sign), or 120 K (23%; +40 K) if their carbon can become graphite, against 85 K for guessing their median. Many of the published ones are only upper bounds, and one is disputed. On the old cases, which are no test of the changes, it grew the metal in 19 of the 24 that did (RPBE in 4, and rev-vdW-DF2 in 2 if every adsorbate crowds every other), and wrongly in 3 of the 11 that didn't. It was off by 78 K (16%; +58 K) in 18 lowest reported temperatures of growth, against 47 K for guessing, and by 267 K (50%; +255 K) in 8 of decomposition, or 126 K (24%; +37 K) with graphite, against 86 K. Temperatures outside 50 to 650 °C count as those ends, and without graphite 9 of the 15 precursors didn't decompose below 650 °C. Most of the processes that grew the metal burn the ligands of Ru, Rh or Ir, and none confirms the model's growth from a chloride, or of a silicide or an aluminide.", "The model also missed our pass mark on published processes for Co, Cu, Ni, Pt, W and four nitrides, with no silicide or aluminide among them. They were listed beforehand, but the model was then changed after runs on closely related cycles, and a few weren't calculated. In rev-vdW-DF2 it grew the metal in 13 of 15 that did (7 if every adsorbate crowds every other, and 4 in RPBE), though two of those were only a Cu precursor's own decomposition. The count stayed at 13 until more of nitrogen's steps were added, which made it 14, but that came after these results had been seen, so the gain is no test. It grew the metal in just 2 of 12 more that had been set aside as poorer tests. It grew a conducting nitride in 2 of 10 that did, and only from 450 °C. Of 28 that gave an oxide, another nitride or nothing, it wrongly grew the conductor in 11 (4 with that crowding), and nothing in 14. With O₂ or O₃ as the only co-reactant, all 12 processes of Co, Cu, Ni and W really gave oxides, but it gave the metal in 7. It was off by a mean 122 K (23% of the absolute temperature; +89 K with its sign) in 11 lowest reported temperatures of growth, most of all on the nitrides, against 79 K for guessing their median. In 11 temperatures of decomposition, many only bounds and none on Cu or Ni, it was off by 264 K (51%; +264 K), or 135 K (26%; +84 K) with graphite, against 66 K. Those figures count as 650 °C the 2 that didn't grow below that, and the 7 that didn't decompose (1 with graphite).", "Against the tabulated enthalpies of 26 whole reactions of 12 precursors (halides, carbonyls and RuO₄), for each molecule of precursor, the mean absolute error was 1.57 eV (47% of the mean size) in rev-vdW-DF2, 1.59 (47%) in r²SCAN+rVV10, 1.94 (57%) in optB88-vdW and 1.76 (52%) in RPBE. Every one was too far uphill in every method, so the methods' spread doesn't show this error. VASP repeated three of them in all but RPBE, and was a further 0.05 to 0.36 eV uphill (2% to 13% of the error). In rev-vdW-DF2, 93 differences between them of over 0.3 eV (5.1 on average) were 15% off, and 95% had the right sign. So rev-vdW-DF2 missed our pass mark (0.5 eV and 15%). For 3 that burn two precursors' ligands, the mean absolute error was 5.53 eV (8.9% of the mean size) in rev-vdW-DF2, 4.46 (7.1%) in r²SCAN+rVV10, 5.67 (9.1%) in optB88-vdW and 4.88 (7.8%) in RPBE. So rev-vdW-DF2 missed our pass mark (the same).", "Against 15 barriers of small molecules on Ru, Rh, Ir and NiAl, derived from measurements (three are those of functionals that match molecular beams, one of them RPBE), the mean absolute error was 0.41 eV (46% of the mean size) in rev-vdW-DF2, 0.50 (55%) in r²SCAN+rVV10, 0.35 (39%) in optB88-vdW and 0.16 (18%) in RPBE. On average rev-vdW-DF2 put the 7 from the gas 0.56 eV (77%) too low, the 5 splittings on the surface 0.29 eV (31%) too low and the 3 recombinations 0.28 eV (22%) too high. In rev-vdW-DF2, 29 differences between them of over 0.2 eV (0.87 on average) were 58% off, and 86% had the right sign. So rev-vdW-DF2 missed our pass mark (0.2 eV and 25%, with differences under 50% off and 85% right in sign). RPBE met it. Trends between faces are barely tested. No measured case had a halogen, a precursor or a large ligand, or was on Mo or a silicide.", "Against 9 binding energies of H, O and small molecules on Ru, Rh and Ir, derived from measurements, the mean absolute error was 0.33 eV (29% of the mean size) in rev-vdW-DF2, 0.49 (43%) in r²SCAN+rVV10, 0.33 (29%) in optB88-vdW and 0.29 (25%) in RPBE. In rev-vdW-DF2, all of them were too strong. RPBE's error is mostly that of NH₃ and two alkanes, which it binds too weakly or not at all. In rev-vdW-DF2, 7 differences between them of over 0.2 eV (0.61 on average) were 25% off, and 100% had the right sign. So rev-vdW-DF2 missed our pass mark (0.2 eV and 25%, with differences under 50% off and 85% right in sign). Trends between faces are barely tested. No measured case had a halogen, a precursor or a large ligand, or was on Mo or a compound."], "this_network": {"fragments": 25, "steps": {"with a saddle": 25, "with no saddle on their lowest proposed path": 3, "with an estimated top": 4, "dropped, since a fragment of theirs falls apart by itself": 1, "left out for want of a value": 1}, "layers": 6, "left_out": ["ZrI4* + SiH3* → ZrI3* + SiH3I*"]}, "how_steps_are_given": "Each functional's list is the reaction energy and the barrier (electronic, in eV), and log10 of the rate constant per second at 200, 300 and 400 °C. All are for the bare face, and count from reactants that lie apart, so crowding changes them. A rate is the constant times each reactant's coverage, and a landing's is for one site at its dose's pressure. The bonds and the prefactor are rev-vdW-DF2's, and the prefactor goes with the electronic barrier at 300 °C. The lists of fastest steps rank only scissions, chosen transfers and desorption, and not additions or most other reverse steps, which may be faster.", "cycle": {"simulation": "rev-vdW-DF2's at 350 °C", "outcome": "self-limited growth", "its last cycle's balance for each Zr atom, to two figures, without traces but with side reactions, which an endless supply of gas can make huge": "ZrI4(g) + 4 SiH4(g) → ZrSi2(s) + 2 SiI2(g) + 8 H2(g)", "route": "One closed route along that cycle's net flows, for one unit of ZrSi2. Others run beside it, so its net reaction needn't be the balance.", "net": {"reaction": "ZrI4(g) + 4 SiH4(g) → ZrSi2(s) + 2 SiI2(g) + 8 H2(g)", "electronic energy, and free energy at 200, 300 and 400 °C with each gas at 1 bar, in eV": {"rev-vdW-DF2": [2.46, -0.59, -1.16, -1.75], "r²SCAN+rVV10": [3.41, 0.35, -0.21, -0.8], "optB88-vdW": [2.96, -0.09, -0.66, -1.25], "RPBE": [3.11, 0.06, -0.51, -1.1]}, "agreement": "The functionals agree on the sign at 300 °C, where they differ by up to 0.95 eV, or 150% of its mean size."}, "doses": [{"dose": "ZrI4", "sum": "ZrI4(g) + 4 Si* → ZrSi2(s) + 2 SiI2(g)", "steps": [{"step": "ZrI4(g) → ZrI4*", "rev-vdW-DF2": [-2.29, 0.0, 3.5, 3.5, 3.4], "r²SCAN+rVV10": [-2.35, 0.0, 3.5, 3.5, 3.4], "optB88-vdW": [-2.26, 0.0, 3.5, 3.5, 3.4], "RPBE": [-0.61, 0.0, 3.5, 3.5, 3.2]}, {"step": "ZrI4* → ZrI3* + I*", "rev-vdW-DF2": [-0.94, 0.1, 11.3, 11.4, 11.6], "r²SCAN+rVV10": [-0.93, 0.06, 11.7, 11.8, 11.9], "optB88-vdW": [-0.8, 0.1, 11.3, 11.5, 11.6], "RPBE": [-0.63, 0.35, 8.6, 9.2, 9.7], "bonds_at_the_saddle": "Zr–I 3.40 Å", "log10_prefactor": 12.3}, {"step": "ZrI3* → ZrI2* + I*", "rev-vdW-DF2": [-0.17, 0.43, 7.9, 8.7, 9.2], "r²SCAN+rVV10": [-0.26, 0.5, 7.1, 8.0, 8.7], "optB88-vdW": [-0.13, 0.46, 7.6, 8.4, 9.0], "RPBE": [-0.24, 0.46, 7.6, 8.4, 9.0], "bonds_at_the_saddle": "Zr–I 3.53 Å", "log10_prefactor": 12.4}, {"step": "ZrI2* → ZrI* + I*", "rev-vdW-DF2": [0.07, 0.6, 6.0, 7.1, 7.9], "r²SCAN+rVV10": [-0.02, 0.66, 5.4, 6.6, 7.5], "optB88-vdW": [0.06, 0.58, 6.2, 7.3, 8.0], "RPBE": [-0.11, 0.52, 6.9, 7.9, 8.5], "bonds_at_the_saddle": "Zr–I 3.19 Å", "log10_prefactor": 12.4}, {"step": "ZrI* → Zr* + I*", "rev-vdW-DF2": [0.43, 1.06, 1.1, 3.0, 4.4], "r²SCAN+rVV10": [0.44, 1.22, -0.7, 1.6, 3.2], "optB88-vdW": [0.52, 1.14, 0.2, 2.3, 3.8], "RPBE": [0.68, 1.35, -2.1, 0.5, 2.2], "bonds_at_the_saddle": "Zr–I 4.31 Å", "log10_prefactor": 12.4}, {"step": "Si* + I* → SiI*", "times": "2", "rev-vdW-DF2": [0.54, 0.89, 2.8, 4.4, 5.6], "r²SCAN+rVV10": [0.59, 1.08, 0.8, 2.8, 4.2], "optB88-vdW": [0.57, 0.95, 2.1, 3.9, 5.1], "RPBE": [0.27, 0.9, 2.7, 4.3, 5.5], "bonds_at_the_saddle": "Si–I 3.42 Å", "log10_prefactor": 12.3}, {"step": "SiI* + I* → SiI2*", "times": "2", "rev-vdW-DF2": [1.06, 1.06, 1.9, 3.7, 5.1], "r²SCAN+rVV10": [1.22, 1.3, -1.2, 1.2, 2.9], "optB88-vdW": [1.0, 1.01, 1.9, 3.7, 5.0], "RPBE": [1.11, 1.26, -0.8, 1.5, 3.2], "bonds_at_the_saddle": "Si–I 3.36 Å", "log10_prefactor": 13.1}, {"step": "SiI2* → SiI2(g)", "times": "2", "rev-vdW-DF2": [2.54, 2.54, -8.9, -4.4, -1.2], "r²SCAN+rVV10": [2.81, 2.81, -11.8, -6.8, -3.3], "optB88-vdW": [2.45, 2.45, -7.9, -3.6, -0.6], "RPBE": [1.59, 1.59, 1.2, 3.9, 5.8], "log10_prefactor": 17.9}, {"step": "Zr* → Zr(s)", "reaction_energy_eV": {"rev-vdW-DF2": 0.42, "r²SCAN+rVV10": 0.54, "optB88-vdW": 0.37, "RPBE": 0.44}}, {"step": "1/2 Zr(s) + Si* → 1/2 ZrSi2(s)", "times": "2", "reaction_energy_eV": {"rev-vdW-DF2": -0.78, "r²SCAN+rVV10": -0.8, "optB88-vdW": -0.73, "RPBE": -0.72}}]}, {"dose": "SiH4", "sum": "4 SiH4(g) → 8 H2(g) + 4 Si*", "steps": [{"step": "SiH4(g) → SiH4*", "times": "4", "rev-vdW-DF2": [-0.35, 0.0, 5.2, 5.1, 5.1], "r²SCAN+rVV10": [-0.35, 0.0, 5.2, 5.1, 5.1], "optB88-vdW": [-0.36, 0.0, 5.2, 5.1, 5.1], "RPBE": [0.14, 0.14, 1.3, 1.8, 2.1]}, {"step": "SiH4* → SiH3* + H*", "times": "4", "note": "Its top is the highest of several saddles.", "rev-vdW-DF2": [-1.35, 0.17, 10.3, 10.5, 10.7], "r²SCAN+rVV10": [-1.55, 0.19, 10.1, 10.4, 10.6], "optB88-vdW": [-1.26, 0.22, 9.7, 10.1, 10.3], "RPBE": [-1.23, 0.27, 9.3, 9.7, 10.0], "bonds_at_the_saddle": "Si–H 1.54 Å", "log10_prefactor": 12.0}, {"step": "SiH3* → SiH2* + H*", "times": "4", "rev-vdW-DF2": [-0.27, 0.48, 8.3, 9.1, 9.6], "r²SCAN+rVV10": [-0.37, 0.5, 8.2, 9.0, 9.5], "optB88-vdW": [-0.17, 0.59, 7.2, 8.2, 8.8], "RPBE": [-0.21, 0.56, 7.5, 8.4, 9.1], "bonds_at_the_saddle": "Si–H 2.18 Å", "log10_prefactor": 13.3}, {"step": "SiH2* → SiH* + H*", "times": "4", "rev-vdW-DF2": [-0.47, 0.27, 10.9, 11.3, 11.6], "r²SCAN+rVV10": [-0.57, 0.28, 10.8, 11.3, 11.6], "optB88-vdW": [-0.46, 0.3, 10.6, 11.1, 11.4], "RPBE": [-0.48, 0.26, 11.0, 11.4, 11.7], "bonds_at_the_saddle": "Si–H 2.05 Å", "log10_prefactor": 13.7}, {"step": "SiH* → Si* + H*", "times": "4", "rev-vdW-DF2": [-0.23, 0.49, 8.5, 9.3, 9.8], "r²SCAN+rVV10": [-0.21, 0.64, 6.9, 7.9, 8.7], "optB88-vdW": [-0.22, 0.51, 8.2, 9.1, 9.7], "RPBE": [-0.18, 0.52, 8.1, 8.9, 9.6], "bonds_at_the_saddle": "Si–H 2.09 Å", "log10_prefactor": 13.6}, {"step": "2 H* → H2*", "times": "8", "rev-vdW-DF2": [0.97, 1.3, 0.1, 2.5, 4.1], "r²SCAN+rVV10": [1.15, 1.46, -1.6, 1.0, 2.9], "optB88-vdW": [0.96, 1.33, -0.2, 2.1, 3.8], "RPBE": [0.93, 1.29, 0.2, 2.5, 4.1], "bonds_at_the_saddle": "H–H 1.20 Å", "log10_prefactor": 13.8}, {"step": "H2* → H2(g)", "times": "8", "rev-vdW-DF2": [0.14, 0.14, 13.0, 13.1, 13.1], "r²SCAN+rVV10": [0.17, 0.17, 13.0, 13.1, 13.1], "optB88-vdW": [0.11, 0.11, 13.0, 13.1, 13.1], "RPBE": [-0.06, 0.0, 13.0, 13.1, 13.1], "log10_prefactor": 14.3}]}]}, "competing_reactions": {"fastest_steps_of_each_reactant_and_ligand": {"ZrI4*": [{"step": "ZrI4* → ZrI3* + I*", "values": "as above"}, {"step": "ZrI4* + Si* → ZrI3* + SiI*", "rev-vdW-DF2": [-0.4, 0.36, 8.3, 9.0, 9.4], "r²SCAN+rVV10": [-0.34, 0.51, 6.8, 7.7, 8.4], "optB88-vdW": [-0.24, 0.34, 8.6, 9.2, 9.6], "RPBE": [-0.36, 0.71, 4.6, 5.9, 6.9], "bonds_at_the_saddle": "Zr–I 2.96 Å, I–Si 3.79 Å", "log10_prefactor": 12.2}, {"step": "ZrI4* → ZrI4(g)", "rev-vdW-DF2": [2.29, 2.29, -6.0, -2.0, 0.9], "r²SCAN+rVV10": [2.35, 2.35, -6.6, -2.5, 0.4], "optB88-vdW": [2.26, 2.26, -5.7, -1.7, 1.1], "RPBE": [0.61, 0.61, 11.8, 12.8, 13.1], "log10_prefactor": 18.2}], "SiH4*": [{"step": "SiH4* → SiH4(g)", "rev-vdW-DF2": [0.35, 0.35, 11.6, 12.1, 12.4], "r²SCAN+rVV10": [0.35, 0.35, 11.6, 12.1, 12.4], "optB88-vdW": [0.36, 0.36, 11.5, 12.0, 12.3], "RPBE": [-0.14, 0.0, 13.0, 13.1, 13.1], "log10_prefactor": 15.2}, {"step": "SiH4* → SiH3* + H*", "values": "as above"}, {"step": "SiH4* + I* → SiH3* + HI*", "rev-vdW-DF2": [0.61, 1.55, -3.7, -1.0, 0.8], "r²SCAN+rVV10": [0.65, 1.66, -4.9, -2.0, 0.0], "optB88-vdW": [0.67, 1.66, -5.0, -2.1, 0.0], "RPBE": [0.61, 1.7, -5.3, -2.4, -0.3], "bonds_at_the_saddle": "Si–H 2.07 Å, H–I 1.87 Å", "log10_prefactor": 12.5}]}, "the_precursor_alone": {"about": "One dose and purge of the precursor on the clean face at 400 °C, in rev-vdW-DF2's simulation.", "gases_given_off_less_taken_up_per_nm2": {"ZrI4(g)": -0.69}, "left_on_each_nm2": {"Si*": 4.3, "I*": 2.7}, "one_of_its_routes": "ZrSi2(s) + ZrI4(g) → 2 ZrSi(s) + 4 I*", "steps": [{"step": "ZrI4(g) → ZrI4*", "values": "as above"}, {"step": "ZrI4* → ZrI3* + I*", "values": "as above"}, {"step": "ZrI3* → ZrI2* + I*", "values": "as above"}, {"step": "ZrI2* → ZrI* + I*", "values": "as above"}, {"step": "ZrI* → Zr* + I*", "values": "as above"}, {"step": "Zr* → Zr(s)", "values": "as above"}, {"step": "ZrSi2(s) → ZrSi(s) + Si*", "times": "2", "reaction_energy_eV": {"rev-vdW-DF2": -0.1, "r²SCAN+rVV10": -0.19, "optB88-vdW": -0.13, "RPBE": -0.17}}, {"step": "1/2 Zr(s) + Si* → 1/2 ZrSi2(s)", "times": "2", "values": "as above"}]}, "by_thermodynamics": {"about": "Each reactant's most favourable overall reaction by itself or with the film, whatever its rate, among the calculated solids and this network's gases, by rev-vdW-DF2's free energy at 300 °C.", "ZrI4": "none", "SiH4": {"reaction": "SiH4(g) → Si(s) + 2 H2(g)", "electronic energy, and free energy at 200, 300 and 400 °C with each gas at 1 bar, in eV": {"rev-vdW-DF2": [-0.24, -0.74, -0.84, -0.94], "r²SCAN+rVV10": [-0.18, -0.69, -0.78, -0.88], "optB88-vdW": [-0.2, -0.7, -0.8, -0.9], "RPBE": [0.0, -0.51, -0.6, -0.7]}, "agreement": "The functionals agree on the sign at 300 °C, where they differ by up to 0.24 eV, or 32% of its mean size."}}, "decomposition_in_the_gas": {"method": "Single points in Gaussian bases in our DFT code, on PBE0-D3(BJ) structures, for the single steps that a search with the learned potential OrbMol-v2 found likeliest. Saddles have transition-state theory's rates, and bonds that break without one a ceiling, from rejoining at every collision. The rates are for 10 Pa of the vapour in 100 Pa of N2, and are forward ones alone, so less is lost where the products rejoin. Surfaces, chains and routes of several steps aren't counted, and can be far faster. Against 5 measured rates of silanes' and aluminium alkyls' eliminations at high pressure, the rates were off by a mean factor of 18.1 in ωB97M-V, 19.8 in PBE0-D3(BJ) and 86.0 in r²SCAN-D4. As free-energy barriers, in ωB97M-V, 8 differences between them of over 0.2 eV (0.68 on average) were 29% off, and 100% had the right sign. So ωB97M-V missed our pass mark (tenfold, with differences under 50% off and 85% right in sign). No transition metal's rate was checked, nor the slowing at low pressure. These rates aren't in the simulation.", "ZrI4": {"fastest_at_400_°C": "ZrI4 → ZrI3 + I", "log10 of a ceiling on the calculated channels' forward rate per second at 200, 300 and 400 °C": {"ωB97M-V": [-17.0, -11.7, -8.0], "PBE0-D3(BJ)": [-19.2, -13.4, -9.4], "r²SCAN-D4": [-19.3, -13.5, -9.5], "ωB97M(2)": [-19.6, -13.7, -9.7], "CCSD(T)": [-19.5, -13.6, -9.6]}}, "SiH4": {"fastest_at_400_°C": "SiH4 → SiH2 + H2", "doubts": ["This molecule is one of the check's. At 837 °C and high pressure, ωB97M-V's rate for single molecules is 7.4 times too slow."], "log10 of the calculated channels' forward rate per second at 200, 300 and 400 °C": {"ωB97M-V": [-13.9, -9.4, -6.3], "PBE0-D3(BJ)": [-14.8, -10.2, -6.9], "r²SCAN-D4": [-15.2, -10.5, -7.2], "ωB97M(2)": [-14.9, -10.2, -7.0], "CCSD(T)": [-14.4, -9.8, -6.7]}}}}, "simulated_growth": {"about": "Simulated every 25 °C. Growth is the metal's atoms a nm² in the last cycle, and counts from 0.15. It's unlimited, as in chemical vapour deposition, if it's over 30 or if a dose of the precursor by itself still deposits over a quarter as much after 200 to 1,900 s of it, on the shared steps, which lack any traps or routes that this cycle's add. That deposit may then still be changing, by tenfold or more. What one reactant deposits otherwise is named at about that share, and etching is a net loss of the metal. Such rates assume an endless supply of gas. Self-limited growth needn't be saturated, since the cycle may clear the residues that stop a reactant by itself. A window is where growth is self-limited, the metal's share of the deposit is within 9 at.% of the film's, the precursor doesn't go on depositing with its residues, and no foreign solid is named. One is named only if it's favoured at the end of every dose (in unlimited growth, of the precursor's), among the elements and the incomplete set of compounds, nearly all binary, that were calculated. The face also has to hold over one atom a nm² of each of its foreign elements, even if only in whole ligands, so a solid may be favoured within a window too. Of several, the one that gains most for each of its atoms is named, though another may be more stable. All four functionals put every checked deposition from a halide, a carbonyl or RuO4 too far uphill, by about half of its enthalpy's mean size, so a lack of growth, or etching, may be false even where they agree.", "rev-vdW-DF2": {"°C": [100, 150, 200, 250, 300, 350, 400], "Zr in a cycle": [0, 0, 0, 0.043, 0.19, 0.41, 1.5], "Si in a cycle": [0, 0, 0, 0.087, 0.38, 0.83, 3.1], "Zr from the precursor alone": [0, 0, 0, 0, 0, 0, 0], "at_275_°C_where_the_cycles_give_no_growth": {"left_on_each_nm2": {"Si*": 16, "I*": 3.2}, "most_limiting_step": "SiI2* → SiI2(g), in the dose and purge of ZrI4. Its barrier on the bare face is 2.54 eV. Made ten times faster both ways, it raises the growth a few cycles later from 0.11 to 0.3, the most of 9 tried that pile up no residue. Over the last 20 of 200 more cycles the mean growth is 0.3 with that haste, and 0.11 without."}}, "r²SCAN+rVV10": {"outcomes": {"50 to 400 °C": "no growth of ZrSi2", "425 to 650 °C": "self-limited growth"}, "°C": [100, 150, 200, 250, 300, 350, 400], "Zr in a cycle": [0, 0, 0, 0, 0, 0.02, 0.084], "Si in a cycle": [0.03, 0, 0, 0, 0, 0.041, 0.17], "Zr from the precursor alone": [0, 0, 0, 0.0066, 0.011, 0, 0], "still_changing_in_the_last_cycle": "100 °C", "at_400_°C_where_the_cycles_give_no_growth": {"left_on_each_nm2": {"Si*": 16, "I*": 3.3}, "most_limiting_step": "SiI2* → SiI2(g), in the dose and purge of ZrI4. Its barrier on the bare face is 2.81 eV. Made ten times faster both ways, it raises the growth a few cycles later from 0.084 to 0.23, the most of 8 tried that pile up no residue. Over the last 20 of 200 more cycles the mean growth is 0.23 with that haste, and 0.084 without."}}, "optB88-vdW": {"°C": [100, 150, 200, 250, 300, 350, 400], "Zr in a cycle": [0, 0, 0, 0.036, 0.17, 0.34, 0.95], "Si in a cycle": [0, 0, 0, 0.073, 0.33, 0.68, 1.9], "Zr from the precursor alone": [0, 0, 0, 0.026, 0, 0, 0], "at_275_°C_where_the_cycles_give_no_growth": {"left_on_each_nm2": {"Si*": 16, "I*": 2.9, "ZrI3*": 0.1}}}, "RPBE": {"outcomes": {"50 to 450 °C": "no growth of ZrSi2", "475 to 650 °C": "self-limited growth, off the film's composition"}, "°C": [100, 150, 200, 250, 300, 350, 400], "Zr in a cycle": [0, 0, 0, 0, 0, 0.014, 0.058], "Si in a cycle": [0, 0, 0, 0, 0, 0.014, 0.06], "Zr from the precursor alone": [0, 0, 0, 0, 0, 0, 0], "at_400_°C_where_the_cycles_give_no_growth": {"left_on_each_nm2": {"Si*": 6.5, "I*": 1.3}, "most_limiting_step": "SiH4* → SiH3* + H*, in the dose and purge of SiH4. Its barrier on the bare face is 0.27 eV. Made ten times faster both ways, it raises the growth a few cycles later from 0.058 to 0.12, the most of 10 tried that pile up no residue. Over the last 20 of 200 more cycles the mean growth is 0.13 with that haste, and 0.058 without."}}}, "one_simulated_cycle": {"about": "Cycle 6 of rev-vdW-DF2's simulation at 350 °C, on each nm². Only the largest amounts are given.", "doses": [{"dose": "ZrI4", "gases_given_off_less_taken_up": {"SiI2(g)": 0.74, "ZrI4(g)": -0.41}, "left_after_its_purge": {"Si*": 14, "I*": 3.2, "SiI*": 0.27}, "change_in_solids": {"ZrSi2(s)": 0.41}}, {"dose": "SiH4", "gases_given_off_less_taken_up": {"H2(g)": 3.3, "SiH4(g)": -1.6, "SiI2(g)": 0.087, "HI(g)": 0.0088}, "left_after_its_purge": {"Si*": 16, "I*": 3.3}, "change_in_solids": {}}]}, "simulated_window_up_to_400_°C": {"rev-vdW-DF2": "300 to 400 °C", "r²SCAN+rVV10": "none", "optB88-vdW": "300 to 400 °C", "RPBE": "none", "agreement": "The functionals disagree on whether there is one.", "rev-vdW-DF2, if every adsorbate crowds every other": "400 °C", "rev-vdW-DF2, if the steps whose tops weren't found have no barrier": "300 to 400 °C", "rev-vdW-DF2, if a metal atom can join or leave the film with one halogen, as at a kink": "300 to 400 °C"}}